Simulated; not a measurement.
{"step": "C2H2* → 2 CH*", "face": "tetragonal WSi₂(112)", "about": "Part of a network of reactions for the thermal atomic layer deposition of WSi2 on itself. The slab was cut from the crystal at rev-vdW-DF2's lattice (a = 3.226, c = 7.858 Å), and is 8.4 Å thick, with its lowest 57% of atoms held and Si outermost. In rev-vdW-DF2 it had the lowest surface energy of 19 endings of 9 low-index faces that aren't polar, each in its smallest cell, at chemical potentials midway between those of the film's equilibria with its two neighbouring solids. In rev-vdW-DF2's tests of this slab with Cl, CO and an adatom, a finer k-mesh than the energies' moved an energy of adsorption by up to 0.005 eV (0.3%), a wider cell (where the site was the same) by 0.04 eV (2.4%), and more held layers by 0.09 eV (5.5%), where the percentages are of those energies' mean size. Its outer atoms shift off their symmetric places, in patterns that lie within 0.02 eV a cell of one another. The film is taken to be this form of the crystal, though it may grow in another, or be amorphous.", "method": "Plane-wave PAW DFT in our DFT code. rev-vdW-DF2 made the structures and vibrations, from starts that learned potentials proposed, and r²SCAN+rVV10, optB88-vdW and RPBE are single points on those structures. optB88-vdW is close kin to rev-vdW-DF2, so their agreement shows little, and RPBE has no dispersion, so it binds large fragments too weakly. A star marks what is adsorbed. Each fragment is alone in its cell on a clean face, where a film that grows is crowded and rough. Energies are electronic, with no zero-point energy unless they say so. The slab is W24Si60, with its lowest 48 atoms held, in a cell of 1.24 nm² by 22.5 Å, with a dipole correction. Its k-mesh is 2×2 shifted for structures and 3×3 for energies, which are extrapolated from a Gaussian smearing of 0.2 eV. Each energy had a search for lower electronic states. rev-vdW-DF2's also tested for a magnet, and the other methods have spin only where it found one. Wavenumbers are with the slab held still, so by the reduced mass the stretch of a bond to one of its atoms is too low, by up to about half where that atom is much the lighter. Reactants and products are each at their lowest found, and apart, from runs that aren't among those timed here. Free molecules and solids were relaxed in rev-vdW-DF2 too, in cells and meshes of their own, and each method has one cutoff for them and the slab. Atoms count as bonded within 1.22 times the sum of their covalent radii plus 0.1 Å, and hollows of different stacking aren't told apart.", "search": "The learned potential PET-MAD began 18 scans and 40 guesses with the bonds half made, and refined the lowest, which it also tried at 24 other places. Another learned potential climbed from 32 copies of the lowest tops. DFT tried 3 of the lowest paths, and a lower one may exist. Moves between sites and conformers are taken to be faster than the step. One calculator jumped between all these structures, which is the likely cause of any warning on its trajectory's energy.", "known_errors": ["Against 15 barriers of small molecules on Ru, Rh, Ir and NiAl, derived from measurements (three are those of functionals that match molecular beams, one of them RPBE), the mean absolute error was 0.41 eV (46% of the mean size) in rev-vdW-DF2, 0.50 (55%) in r²SCAN+rVV10, 0.35 (39%) in optB88-vdW and 0.16 (18%) in RPBE. On average rev-vdW-DF2 put the 7 from the gas 0.56 eV (77%) too low, the 5 splittings on the surface 0.29 eV (31%) too low and the 3 recombinations 0.28 eV (22%) too high. In rev-vdW-DF2, 29 differences between them of over 0.2 eV (0.87 on average) were 58% off, and 86% had the right sign. So rev-vdW-DF2 missed our pass mark (0.2 eV and 25%, with differences under 50% off and 85% right in sign). RPBE met it. Trends between faces are barely tested. No measured case had a halogen, a precursor or a large ligand, or was on Mo or a silicide.", "A random 162 steps were searched again on PET-MAD alone, about three times as hard and from another seed. In rev-vdW-DF2 its top was over 0.1 eV lower (about 14% of a typical barrier) in 24, and that much higher in 11. Only 10 of the lower ones were converged saddles that lead to the products, and those were at most 0.5 eV lower.", "As a test of the program alone, VASP made r²SCAN+rVV10 single points on the same structures for 1099 steps of smaller fragments without spin. Its barriers differed from our DFT code's by a mean 0.004 eV (0.6% of their mean size), and by at most 0.03."], "outcome": "The top is a saddle that was converged on DFT's forces, with a negative curvature along its mode. DFT relaxations from its two sides gave the structures before and after it. Those could stop at 0.05 eV/Å, so either may be a shelf and no true minimum.", "top_above_the_reactants_eV": {"rev-vdW-DF2": 0.96, "r²SCAN+rVV10": 1.05, "optB88-vdW": 0.95, "RPBE": 1.0, "range": "0.10 eV, 10% of their mean size (0.10 eV without RPBE)"}, "top_above_the_free_molecule_eV": {"rev-vdW-DF2": -1.31, "r²SCAN+rVV10": -1.51, "optB88-vdW": -1.22, "RPBE": -0.59, "range": "0.92 eV, 79% of their mean size (0.29 eV without RPBE)", "signs": "agree"}, "reaction_energy_eV": {"rev-vdW-DF2": -0.7, "r²SCAN+rVV10": -0.74, "optB88-vdW": -0.75, "RPBE": -0.67, "range": "0.08 eV, 11% of their mean size (0.05 eV without RPBE)", "signs": "agree"}, "rates": {"about": "By transition-state theory, at kT/h over the highest in free energy of the top and the two sides, with no tunnelling, diffusion or count of equivalent paths. Where two fragments meet, a constant is per site, and is to be multiplied by both coverages. The adsorbate's atoms vibrate harmonically on a rigid slab, with imaginary modes and those under 50 cm⁻¹ raised to that, which understates the entropy of what is loosely bound.", "°C": [200, 300, 400], "forward": {"rev-vdW-DF2_zero_point_change_to_the_top_eV": -0.08, "rev-vdW-DF2_prefactor_over_the_top_at_300_°C_per_s": "8.6e+12", "log10_rate_constant_per_s": {"rev-vdW-DF2": [3.4, 5.1, 6.3], "r²SCAN+rVV10": [2.5, 4.4, 5.7], "optB88-vdW": [3.6, 5.3, 6.5], "RPBE": [3.0, 4.8, 6.1], "range": [1.1, 0.9, 0.8], "range_without_RPBE": [1.1, 0.9, 0.8]}}, "backward": {"rev-vdW-DF2_zero_point_change_to_the_top_eV": -0.04, "rev-vdW-DF2_prefactor_over_the_top_at_300_°C_per_s": "8.7e+12", "log10_rate_constant_per_s": {"rev-vdW-DF2": [-4.5, -1.4, 0.7], "r²SCAN+rVV10": [-5.8, -2.5, -0.2], "optB88-vdW": [-4.8, -1.7, 0.5], "RPBE": [-4.5, -1.4, 0.8], "range": [1.3, 1.1, 1.0], "range_without_RPBE": [1.3, 1.1, 0.9]}}, "from_the_gas": {"about": "Of an ideal gas that is trapped at every collision, and then either leaves or takes this step, on 15 sites a nm².", "collisions_per_site_and_s_at_10_Pa": [16000.0, 14000.0, 13000.0], "log10_chance_per_collision": {"rev-vdW-DF2": [0.0, 0.0, 0.0], "r²SCAN+rVV10": [0.0, 0.0, 0.0], "optB88-vdW": [0.0, 0.0, 0.0], "RPBE": [0.0, -0.1, -0.2], "range": [0.0, 0.1, 0.2], "range_without_RPBE": [0.0, 0.0, 0.0]}}}, "in_rev-vdW-DF2": {"apart": {"C2H2*": "C to 1 Si and 1 W (×2)", "CH*": "C to 2 Si and 1 W"}, "along_the_path": {"before": {"eV_against_the_top_on_the_structures_mesh": -0.96, "parting_C1–C3_Å": 1.44, "bonded": "C to 1 Si and 1 W (×2)"}, "top": {"eV_against_the_top_on_the_structures_mesh": 0.0, "parting_C1–C3_Å": 2.19, "bonded": "C to 2 Si and 1 W; C to 1 Si and 1 W"}, "after": {"eV_against_the_top_on_the_structures_mesh": -0.45, "parting_C1–C3_Å": 3.45, "bonded": "C to 2 Si and 1 W; C to 3 Si and 1 W"}}, "at_the_top": {"bonds_to_the_slab_Å": {"C1–Si(s)": [1.87, 1.9], "C1–W(s)": [2.31], "C3–Si(s)": [1.8], "C3–W(s)": [2.09]}, "own_bonds_Å": {"C1–H2": 1.1, "C3–H4": 1.09}, "bader_charge_e": -2.5, "bader_charges_e": {"C1": -1.53, "H2": 0.09, "C3": -1.13, "H4": 0.07}, "work_function_eV": {"clean": 4.63, "with_it": 4.33}, "d_band_centre_of_the_bonded_atoms_when_clean_eV": -0.31, "largest_move_of_a_slab_atom_Å": 0.63, "wavenumbers_cm-1": "192i 326 453 512 597 654 690 767 849 873 3024 3078", "structure_Å": "C1 0.00 0.00 0.62; H2 -0.35 -0.06 1.66; C3 -0.44 -2.14 0.76; H4 0.11 -2.32 1.69; W(s) 0.00 -1.46 -1.16; Si(s) -0.98 1.17 -0.46; Si(s) 1.83 0.09 0.12; Si(s) -1.98 -2.74 0.03"}}, "notes": ["No barrier was sought between the gas and its adsorbed state."], "doubts": ["Some of these results are doubtful; see the notes after them."], "notes_on_the_results": {"doubts": ["CH* moves distant atoms of the slab by up to 0.43 Å, so its energy may include a change of the face itself.", "The top moves distant atoms of the slab by up to 0.49 Å, so its energy may include a change of the face itself."]}, "run_times": ["a search for a fragment's poses with the learned potential PET-MAD (88 atoms): 138 s on 16 vCPUs (AMD EPYC).", "a search for a step's saddles with the learned potential PET-MAD (88 atoms): 589 s on 16 vCPUs (Intel Xeon).", "rev-vdW-DF2 search for a saddle and its ends in our DFT code, with the learned potential PET-MAD choosing the steps, 2 runs (88 atoms): 523 to 842 s each on 16 vCPUs (AMD EPYC, Intel Xeon).", "rev-vdW-DF2 relaxation of a slab in our DFT code (84 atoms): 26 s on 16 vCPUs (AMD EPYC).", "rev-vdW-DF2 single point on a slab in our DFT code, with a search for lower electronic states, 3 runs (84 to 88 atoms): 18 to 300 s each on 16 vCPUs (AMD EPYC).", "r²SCAN+rVV10 single point on a slab in our DFT code, with a search for lower electronic states, 2 runs (84 to 88 atoms): 68 to 332 s each on 16 vCPUs (AMD EPYC, Intel Xeon).", "optB88-vdW single point on a slab in our DFT code, with a search for lower electronic states, 2 runs (84 to 88 atoms): 23 to 39 s each on 16 vCPUs (AMD EPYC).", "RPBE single point on a slab in our DFT code, with a search for lower electronic states, 2 runs (84 to 88 atoms): 18 to 35 s each on 16 vCPUs (AMD EPYC).", "searches for saddles and their ends with a learned potential, and not DFT (88 atoms): 14 s on one shared H100.", "rev-vdW-DF2 force constants of an adsorbate by finite differences in our DFT code (88 atoms): 216 s on 16 vCPUs (AMD EPYC)."]}